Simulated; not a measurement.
{"material": "amorphous Fe₆₂B₂₄Co₇Hf₇", "nominal_atomic_percent": {"B": 24.0, "Co": 7.0, "Fe": 62.0, "Hf": 7.0}, "how_its_cells_were_made": "The learned potential PET-OMat-S 1.0 cooled 4 melts of about 100 atoms (starting temperature 2400 to 2600 K) at 67 to 73 K/ps, with its pressure corrected to DFT's, to 45% of their starting temperature, and then to 300 K in a few ps. VASP, in r²SCAN at one k-point, with collinear spin from a ferromagnetic start, then relaxed each glass's atoms and volume at 0 K. So fast a quench leaves more disorder than a real glass has, and the composition may really crystallise or unmix.", "cell": "Number 3 of 4. One cell's values scatter about the glass's.", "atoms_in_the_cell": {"B": 23, "Co": 7, "Fe": 60, "Hf": 7}, "structure": {"method": "A learned potential's quench, relaxed in r²SCAN by VASP.", "cubic_cell_side_angstrom": 10.164, "positions_angstrom": {"B": [[2.68, 5.13, 3.03], [4.46, 4.13, 0.42], [2.31, 5.97, 9.24], [4.6, 8.42, 9.61], [3.08, 2.62, 8.34], [9.49, 7.18, 7.21], [8.83, 3.42, 9.11], [0.33, 3.81, 6.76], [9.92, 6.24, 4.2], [3.33, 1.24, 7.36], [1.53, 9.19, 6.83], [1.38, 9.62, 5.11], [3.84, 1.11, 8.93], [10.03, 8.84, 7.48], [3.21, 2.24, 4.49], [8.94, 6.22, 1.29], [2.41, 9.38, 1.5], [8.96, 1.22, 1.85], [8.16, 6.42, 2.84], [5.26, 10.03, 2.71], [6.11, 7.51, 4.99], [1.12, 3.16, 1.04], [6.37, 0.89, 0.3]], "Co": [[6.39, 5.73, 3.89], [5.26, 2.38, 9.57], [8.34, 8.25, 1.78], [0.6, 6.44, 0.22], [6.63, 6.52, 1.26], [2.14, 8.78, 3.52], [8.33, 3.74, 7.03]], "Fe": [[2.46, 4.79, 0.82], [4.02, 2.98, 6.34], [7.11, 0.33, 2.29], [6.34, 8.07, 3.03], [0.1, 7.48, 2.71], [4.15, 0.12, 0.44], [8.3, 0.03, 0.31], [9.56, 2.56, 5.23], [9.89, 1.89, 0.05], [2.33, 6.95, 1.95], [8.83, 0.11, 8.29], [1.39, 3.85, 4.6], [1.32, 1.37, 4.2], [1.22, 0.96, 1.71], [8.27, 7.48, 4.54], [7.72, 4.49, 2.11], [6.03, 7.25, 8.66], [6.82, 9.74, 4.62], [3.11, 0.41, 5.59], [6.28, 9.82, 8.67], [7.71, 2.5, 0.83], [3.34, 0.63, 2.84], [2.87, 7.92, 5.96], [3.77, 6.97, 8.09], [8.04, 8.81, 6.54], [0.04, 0.39, 6.29], [4.89, 5.68, 6.26], [2.99, 2.43, 0.31], [4.11, 4.19, 4.32], [6.27, 8.86, 0.68], [7.42, 1.94, 8.66], [5.26, 1.43, 4.46], [1.27, 3.62, 9.02], [1.26, 7.47, 8.1], [3.58, 9.39, 7.96], [5.38, 8.4, 6.63], [6.5, 3.62, 5.03], [1.74, 2.34, 6.57], [9.61, 4.38, 0.52], [7.68, 1.35, 6.14], [9.99, 5.61, 6.04], [2.5, 3.07, 2.64], [9.93, 2.78, 2.66], [2.59, 8.13, 9.99], [3.92, 4.5, 8.7], [0.53, 5.08, 2.54], [5.41, 0.92, 6.82], [9.81, 2.16, 7.77], [4.11, 6.73, 4.07], [4.35, 6.34, 0.16], [7.73, 2.15, 3.54], [4.24, 8.29, 1.85], [1.77, 6.37, 4.37], [5.99, 3.6, 7.36], [0.27, 7.96, 5.49], [9.76, 5.29, 8.34], [8.65, 4.62, 4.28], [0.44, 8.96, 0.79], [4.52, 9.08, 4.43], [4.65, 5.24, 2.2]], "Hf": [[1.44, 0.41, 8.88], [6.77, 4.73, 9.64], [9.4, 9.91, 3.73], [8.55, 7.68, 9.34], [5.33, 2.51, 2.04], [7.38, 6.05, 6.63], [2.33, 5.2, 6.75]]}}, "density": {"method": "The volume that VASP's r²SCAN gave after the learned potential's quench.", "known_error": "Against 31 measured amorphous metals it was 3% high on average, and its root-mean-square error in a change was 9%.", "g_per_cm3": 8.32}}